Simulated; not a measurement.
{"formula": "Li2NbVS4", "space_group": "P-6m2", "property": "relaxed structure and formation energy", "method": {"name": "r²SCAN", "program": "dft", "known_error": "On compounds other than oxides and halides in our tests, it missed measured formation enthalpies by 0.06 eV per atom and volumes by 1.6% on average. Its competing phases and elements may have used any of our builds. Put on one zero, their energies agreed within 0.13 meV per atom in nine of ten, but about one magnetic run in fifty ended in another state."}, "notes": ["A learned potential took the relaxation's first steps, and DFT finished it. No distortion of lower symmetry was looked for, except any that an order of spins or orbitals brings, so the crystal may be unstable against one.", "The hull is built from a list of measured and predicted phases of these elements, in the same method. Most of those were relaxed by a learned potential and then loosely by DFT, which in a few left the potential's cell as it was.", "In our tests the cohesive energies of 22 transition metals missed by 0.4 eV per atom on average, and a compound carries its elements' errors in proportion.", "A label such as S1 counts that element's sites, in the structure's order.", "The formation energy is relative to bcc Li, bcc Nb, bcc V and orthorhombic S₈.", "Our list of phases has no other structure of this formula, so none was compared.", "A non-collinear magnetic order, of which none was calculated, may be lower.", "Its gap is called direct or indirect in the zone of the magnetic cell, which is 4 times as large as the crystal's primitive cell and folds its bands.", "r²SCAN can choose the wrong magnetic order, or give one to a crystal that really has none."], "caution": "Some of these results are doubtful; see the notes after them.", "values": {"formation_energy_eV_per_atom": -1.418, "energy_above_hull_meV_per_atom": 18, "cohesive_energy_eV_per_atom": 4.68, "band_gap_eV": 0.11, "gap_is_direct": false, "least_direct_gap_eV": 0.26, "density_g_per_cm3": 3.84, "volume_Å3_per_atom": 15.45, "magnetic_order": "antiferromagnetic", "kind_of_order_is_decided_in_this_method": true, "net_moment_μB_per_formula_unit": 0.0, "dimensions_of_bonding": 3, "is_polar": false, "nearest_neighbours_Å": {"V–S": 2.42, "Nb–S": 2.49, "Li–S": 2.54}, "neighbours": {"Li": "6 S (3 at 2.54 and 3 at 2.56 Å) [LiS₆ octahedron, angles 81 to 98°]", "Nb": "6 S at 2.49 Å, 2 Li at 3.23 Å and 6 Nb at 3.34 Å [NbS₆ trigonal prism]", "V": "6 S at 2.42 Å, 2 Li at 3.15 Å and 6 V at 3.34 Å [VS₆ trigonal prism]", "S1": "3 Nb at 2.49 Å and 3 Li at 2.54 Å", "S2": "3 V at 2.42 Å and 3 Li at 2.56 Å"}, "shortest_distances_of_other_pairs_Å": {"Li–Li": 3.34}, "lowest_mixture_of_other_formulas": [{"formula": "LiNbS2", "space_group": "P6_3/mmc", "share_of_atoms": 0.5, "formation_energy_eV_per_atom": -1.504, "structure_is_from": "the Materials Project"}, {"formula": "LiVS2", "space_group": "P-3m1", "share_of_atoms": 0.5, "formation_energy_eV_per_atom": -1.368, "structure_is_from": "the Materials Project"}], "energy_above_that_mixture_meV_per_atom": 18}, "structure": {"cell": {"a": 3.344, "c": 12.762}, "sites": [["Li", "2g", 0, 0, 0.2534], ["Nb", "1a", 0, 0, 0], ["V", "1b", 0, 0, 0.5], ["S", "2h", "1/3", "2/3", 0.1238], ["S", "2i", "2/3", "1/3", 0.3854]], "relaxed_in": "r²SCAN", "before_relaxation": {"source": "a calculated one from the Open Quantum Materials Database", "space_group": "P-6m2", "cell": {"a": 3.309, "c": 12.775}, "sites": [["Li", "2g", 0, 0, 0.2547], ["Nb", "1a", 0, 0, 0], ["V", "1b", 0, 0, 0.5], ["S", "2h", "1/3", "2/3", 0.1253], ["S", "2i", "2/3", "1/3", 0.3866]]}}, "notes_on_the_results": {"notes": ["Through its 6 S, Li shares faces with 1 Nb and 1 V, edges with 6 Li, and corners with 6 Nb and 6 V. Through its 6 S, Nb shares faces with 2 Li, edges with 6 Nb, and corners with 12 Li. Through its 6 S, V shares faces with 2 Li, edges with 6 V, and corners with 12 Li.", "In its magnetic order, a distortion shifts atoms by up to 0.01 Å, which is averaged out in the structure that is given.", "Calculated moments can open a gap as narrow as this crystal's in one that is really a metal, as r²SCAN's do in TaSe₂, though a real gap may also be wider."]}, "run_times": {"relaxation_and_ground_state": ["The learned potential PET-OMat, first guess at the structure, which DFT may not use (8 atoms): 10 s on 4 vCPUs (AMD EPYC).", "r²SCAN single point, 12 runs: from 8 s (8 atoms, 243 k-points, light settings) to 38 s (16 atoms, 162 k-points, spin-polarised, light settings) on 4 vCPUs (Intel Xeon), summing to 2.8 min.", "r²SCAN single point, 7 runs: from 13 s (16 atoms, 150 k-points, spin-polarised, light settings) to 55 s (32 atoms, 144 k-points, spin-polarised) on 16 vCPUs (Intel Xeon), summing to 3.5 min.", "r²SCAN relaxation, 2 runs (8 atoms, 243 k-points): 16 s (6 steps) and 17 s (7 steps) on 4 vCPUs (Intel Xeon).", "r²SCAN relaxation, 2 runs (spin-polarised, 6 steps): 18 s (16 atoms, 80 k-points) and 41 s (32 atoms, 48 k-points) on 16 vCPUs (Intel Xeon).", "r²SCAN single point with band energies, 3 runs (32 atoms, 144 k-points, spin-polarised): from 36 s (bands at 10 k-points) to 61 s (bands at 32 k-points) on 16 vCPUs, summing to 2.5 min.", "Together these used 2.1 vCPU-hours."]}}